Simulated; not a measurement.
{"material": "amorphous MgO on SiGe₃", "family": "amorphous insulators on silicon, germanium and other cubic channels", "design": {"channel": "SiGe3", "host": "Mg", "guest": null, "share": 0.4, "nitrogen": 0}, "what": "one periodic stack of amorphous MgO and SiGe₃(001), with two interfaces", "formula": "Mg78Ge64O94Si24", "method": "A stack is periodic, with two abrupt interfaces on SiGe₃(001), and has no native oxide, interlayer, hydrogen or fixed charge. The insulator has just enough extra anions to take the electrons of the faces' cut bonds. The channel is an unstrained, ordered cell of eight atoms, and not a random alloy. The insulator was melted and quenched between the faces by the learned potential PET-MAD, with every mass set to 25 u, under restraints that keep the channel whole, its back bonds free of anions, the anions apart and the film unpolarised. Then r²SCAN relaxed it for up to about eight steps at one k-point, with the channel's inner planes held, and lined up the two sides by the potentials at their atoms. The insulator's edges are medians over 6 cells of the glass alone, which PET-MAD quenched and r²SCAN relaxed. They are from PBE0 with 1/ε∞ of exact exchange, in one snapshot of PET-MAD's zero-point and 300 K vibrations. The channel's edges are HSE06's at r²SCAN's lattice, with the valence edge raised as spin–orbit coupling raises r²SCAN's. The code is our DFT code, but for the channel's lattice and spin–orbit shift and the glass's ε∞, which are VASP's.", "check_against_measurements": {"summary": "This method failed its check, against internal photoemission from one group on 12 channels and photoemission from seven groups on silicon. Between channels, a change in the insulator's conduction edge over the channel's valence edge was 0.68 eV off (root mean square), where 0.5 was allowed and predicting no change gives 0.70. A change of insulator was 0.69 eV off for electrons, against 0.64, and 0.87 for holes, against 0.92. Without silica, both were about twice as far off as predicting no change. Against internal photoemission, the conduction edges of insulators other than silica lay 0.5 eV too low on silicon, on average, and 0.5 eV too high on germanium. Barriers for holes were 0.7 eV too high on average, and Al₂O₃'s and HfO₂'s on silicon 0.9 to 2.3 eV too high. Nine of the alloy channels weren't compared, SiGe among them. The channel's gap, which the barrier for electrons subtracts, is unchecked, as are the density, the permittivity and the bonds.", "properties": {}}, "caveats": ["The potential feels no long-range field, and it sets where the ions near the interface end up, and so the interface's dipole. Melting eight pairs again in r²SCAN moved their mean barriers by up to 0.7 eV, and the standard errors leave that out.", "A stack has a gap if r²SCAN gives it over 0.3 eV at its one k-point. The others are averaged in, and the mean is unsound if they are the majority.", "By our own rule, a cell is partly crystallised if its cations' strongest Bragg peak is over half a perfect crystal's. Glassy ones have 0.15 to 0.4 of it, and some lie between.", "The hybrid's gaps of these glasses can miss those of real films by about 2 eV either way. Silica's is 9.9 eV against a measured 8.9 (Afanas'ev and Stesmans, 2000)."], "this_stack": {"electron_barrier_ev": 2.351, "hole_barrier_ev": 2.492, "r2scan_gap_at_one_k_point_ev": 1.214}, "mean_of_all_stacks": {"electron_barrier_ev": 1.862, "hole_barrier_ev": 2.981, "percent_with_a_gap": 100.0}, "partly_crystallised": false, "strongest_bragg_peak_of_the_cations": 0.267, "mean_atom_of_the_channel_faces": {"bonds_to_insulator_anions": 2.0, "bonds_to_insulator_cations": 0.125, "bonds_along_the_face": 0.0, "share_with_under_four_bonds": 0.0}, "largest_force_left_ev_angstrom": 0.081, "quench_ps": 14.7, "structure_from_learned_potential": {"lattice_angstrom": [[11.229, 0.0, 0.0], [0.0, 11.229, 0.0], [0.0, 0.0, 31.781]], "sites_fractional": [["Ge", 0.9784, 0.9741, 0.4384], ["Ge", 0.2618, 0.2536, 0.4445], ["Ge", 0.0305, 0.5335, 0.4409], ["Ge", 0.2257, 0.759, 0.4333], ["Ge", 0.5301, 0.0118, 0.4344], ["Ge", 0.7397, 0.2362, 0.441], ["Ge", 0.4782, 0.463, 0.4458], ["Ge", 0.7604, 0.7613, 0.4324], ["Ge", 0.3735, 0.1217, 0.3973], ["Ge", 0.3743, 0.6217, 0.4016], ["Ge", 0.8778, 0.1261, 0.397], ["Ge", 0.8764, 0.6155, 0.3948], ["Si", 0.1334, 0.3797, 0.4001], ["Si", 0.1128, 0.8802, 0.389], ["Si", 0.6224, 0.3712, 0.3979], ["Si", 0.6298, 0.8756, 0.3895], ["Si", 0.2486, 0.001, 0.3529], ["Si", 0.252, 0.4999, 0.3552], ["Si", 0.7539, 0.0039, 0.3517], ["Si", 0.7448, 0.4944, 0.3542], ["Ge", 0.0059, 0.2563, 0.3556], ["Ge", 0.9946, 0.7459, 0.3503], ["Ge", 0.4991, 0.2493, 0.3534], ["Ge", 0.4972, 0.7459, 0.3538], ["Ge", 0.1264, 0.1236, 0.3092], ["Ge", 0.3736, 0.3764, 0.3092], ["Ge", 0.1264, 0.6236, 0.3092], ["Ge", 0.3736, 0.8764, 0.3092], ["Ge", 0.6264, 0.1236, 0.3092], ["Ge", 0.8736, 0.3764, 0.3092], ["Ge", 0.6264, 0.6236, 0.3092], ["Ge", 0.8736, 0.8764, 0.3092], ["Ge", 0.0014, 0.9986, 0.264], ["Ge", 0.2486, 0.2514, 0.264], ["Ge", 0.0014, 0.4986, 0.264], ["Ge", 0.2486, 0.7514, 0.264], ["Ge", 0.5014, 0.9986, 0.264], ["Ge", 0.7486, 0.2514, 0.264], ["Ge", 0.5014, 0.4986, 0.264], ["Ge", 0.7486, 0.7514, 0.264], ["Ge", 0.3736, 0.1236, 0.2198], ["Ge", 0.3736, 0.6236, 0.2198], ["Ge", 0.8736, 0.1236, 0.2198], ["Ge", 0.8736, 0.6236, 0.2198], ["Si", 0.1264, 0.3764, 0.2198], ["Si", 0.1264, 0.8764, 0.2198], ["Si", 0.6264, 0.3764, 0.2198], ["Si", 0.6264, 0.8764, 0.2198], ["Si", 0.2486, 0.9986, 0.1767], ["Si", 0.2486, 0.4986, 0.1767], ["Si", 0.7486, 0.9986, 0.1767], ["Si", 0.7486, 0.4986, 0.1767], ["Ge", 0.0014, 0.2514, 0.1767], ["Ge", 0.0014, 0.7514, 0.1767], ["Ge", 0.5014, 0.2514, 0.1767], ["Ge", 0.5014, 0.7514, 0.1767], ["Ge", 0.1264, 0.1236, 0.1325], ["Ge", 0.3736, 0.3764, 0.1325], ["Ge", 0.1264, 0.6236, 0.1325], ["Ge", 0.3736, 0.8764, 0.1325], ["Ge", 0.6264, 0.1236, 0.1325], ["Ge", 0.8736, 0.3764, 0.1325], ["Ge", 0.6264, 0.6236, 0.1325], ["Ge", 0.8736, 0.8764, 0.1325], ["Ge", 0.0041, 0.9952, 0.0843], ["Ge", 0.2529, 0.2496, 0.0859], ["Ge", 0.0056, 0.4927, 0.0884], ["Ge", 0.2525, 0.7477, 0.0869], ["Ge", 0.5077, 0.9939, 0.0898], ["Ge", 0.7563, 0.245, 0.0838], ["Ge", 0.5076, 0.4921, 0.0847], ["Ge", 0.7538, 0.7464, 0.0861], ["Ge", 0.385, 0.1161, 0.046], ["Ge", 0.3772, 0.6184, 0.0425], ["Ge", 0.8828, 0.1144, 0.0358], ["Ge", 0.8763, 0.6091, 0.0437], ["Si", 0.1321, 0.378, 0.0423], ["Si", 0.1355, 0.8738, 0.0413], ["Si", 0.6369, 0.3724, 0.038], ["Si", 0.6325, 0.8783, 0.0447], ["Si", 0.2838, 0.9808, 0.0018], ["Si", 0.2375, 0.5154, 0.999], ["Si", 0.7346, 0.0014, 0.9955], ["Si", 0.7865, 0.4701, 0.995], ["Ge", 0.0053, 0.2635, 0.9943], ["Ge", 0.0262, 0.7161, 0.0033], ["Ge", 0.5309, 0.2121, 0.9991], ["Ge", 0.4883, 0.7696, 0.003], ["O", 0.5718, 0.0125, 0.5778], ["O", 0.1624, 0.3533, 0.6238], ["Mg", 0.674, 0.53, 0.7015], ["Mg", 0.7461, 0.437, 0.608], ["O", 0.8512, 0.6662, 0.6449], ["O", 0.846, 0.4658, 0.8663], ["Mg", 0.3756, 0.2756, 0.7492], ["O", 0.736, 0.2622, 0.5896], ["O", 0.4735, 0.2373, 0.9472], ["Mg", 0.3037, 0.7967, 0.7602], ["O", 0.2313, 0.0987, 0.6482], ["O", 0.3286, 0.3286, 0.8866], ["O", 0.7484, 0.2134, 0.8966], ["O", 0.9204, 0.3656, 0.7749], ["O", 0.4069, 0.4524, 0.8149], ["O", 0.3739, 0.4618, 0.5723], ["O", 0.1497, 0.623, 0.9815], ["Mg", 0.5758, 0.1837, 0.5932], ["O", 0.3249, 0.7233, 0.7041], ["Mg", 0.8893, 0.7618, 0.5965], ["Mg", 0.3146, 0.1821, 0.9225], ["Mg", 0.2712, 0.7697, 0.596], ["Mg", 0.7746, 0.9609, 0.7662], ["O", 0.6168, 0.5113, 0.6393], ["O", 0.5344, 0.4486, 0.7302], ["Mg", 0.6432, 0.6258, 0.5252], ["Mg", 0.9192, 0.1914, 0.7807], ["O", 0.9454, 0.6013, 0.8077], ["Mg", 0.4955, 0.0011, 0.7567], ["O", 0.7548, 0.134, 0.7747], ["O", 0.6553, 0.3584, 0.8057], ["O", 0.7811, 0.2861, 0.4916], ["Mg", 0.9858, 0.5449, 0.6417], ["O", 0.7065, 0.7918, 0.5825], ["Mg", 0.4039, 0.8404, 0.5079], ["Mg", 0.7356, 0.9738, 0.5966], ["Mg", 0.6211, 0.619, 0.8704], ["O", 0.1474, 0.4755, 0.7919], ["O", 0.9844, 0.5114, 0.4914], ["O", 0.1032, 0.3118, 0.8571], ["Mg", 0.1203, 0.191, 0.6867], ["Mg", 0.7332, 0.39, 0.9035], ["O", 0.9904, 0.0037, 0.906], ["Mg", 0.7962, 0.8442, 0.5165], ["Mg", 0.4737, 0.787, 0.6809], ["Mg", 0.1431, 0.2069, 0.5461], ["O", 0.8214, 0.5607, 0.7302], ["Mg", 0.107, 0.3439, 0.7527], ["Mg", 0.6732, 0.6872, 0.6353], ["O", 0.4945, 0.7148, 0.5318], ["O", 0.6178, 0.8938, 0.7807], ["O", 0.2451, 0.3001, 0.7104], ["Mg", 0.9739, 0.962, 0.5477], ["O", 0.8835, 0.3951, 0.6423], ["Mg", 0.7907, 0.2308, 0.6504], ["O", 0.51, 0.1697, 0.7362], ["Mg", 0.1215, 0.7033, 0.915], ["O", 0.2867, 0.4466, 0.9581], ["O", 0.6359, 0.12, 0.4552], ["Mg", 0.1215, 0.1478, 0.8439], ["O", 0.059, 0.1691, 0.7444], ["O", 0.7742, 0.9205, 0.9558], ["O", 0.9498, 0.7891, 0.5393], ["Mg", 0.2025, 0.4488, 0.6755], ["O", 0.3777, 0.8805, 0.9828], ["O", 0.7434, 0.4966, 0.5499], ["O", 0.1206, 0.9872, 0.8148], ["O", 0.534, 0.7331, 0.9518], ["Mg", 0.1627, 0.7337, 0.6812], ["O", 0.7971, 0.0195, 0.5366], ["O", 0.8754, 0.358, 0.9896], ["Mg", 0.8473, 0.7297, 0.8306], ["O", 0.2275, 0.6534, 0.5504], ["Mg", 0.2808, 0.9572, 0.6819], ["O", 0.888, 0.873, 0.799], ["O", 0.269, 0.8614, 0.4722], ["O", 0.0334, 0.0028, 0.4879], ["Mg", 0.879, 0.4008, 0.711], ["O", 0.2398, 0.8299, 0.9033], ["Mg", 0.522, 0.8401, 0.5785], ["Mg", 0.294, 0.0425, 0.5903], ["O", 0.0099, 0.5418, 0.577], ["Mg", 0.4137, 0.8174, 0.9139], ["Mg", 0.019, 0.8712, 0.7531], ["O", 0.7161, 0.3246, 0.6967], ["O", 0.6789, 0.6207, 0.8085], ["O", 0.3642, 0.3623, 0.469], ["O", 0.2585, 0.0752, 0.8779], ["Mg", 0.868, 0.0051, 0.6687], ["Mg", 0.2536, 0.3706, 0.8287], ["Mg", 0.4056, 0.5717, 0.7196], ["Mg", 0.9044, 0.8555, 0.9179], ["O", 0.7612, 0.7315, 0.8885], ["O", 0.1884, 0.8656, 0.6386], ["O", 0.1264, 0.6558, 0.4585], ["Mg", 0.0933, 0.6543, 0.833], ["O", 0.3869, 0.9529, 0.8046], ["Mg", 0.7163, 0.1985, 0.8334], ["O", 0.9728, 0.7283, 0.9509], ["Mg", 0.8645, 0.7223, 0.7043], ["Mg", 0.0032, 0.4377, 0.8354], ["O", 0.539, 0.4936, 0.4961], ["O", 0.2373, 0.0646, 0.9641], ["Mg", 0.159, 0.982, 0.9175], ["Mg", 0.312, 0.2619, 0.6315], ["O", 0.047, 0.4499, 0.7049], ["Mg", 0.8002, 0.4867, 0.8016], ["Mg", 0.0799, 0.0041, 0.6249], ["Mg", 0.9726, 0.9559, 0.8433], ["O", 0.8676, 0.9018, 0.7156], ["Mg", 0.4335, 0.4085, 0.927], ["O", 0.1594, 0.6005, 0.6427], ["O", 0.4627, 0.7289, 0.6221], ["Mg", 0.1864, 0.511, 0.5904], ["Mg", 0.3727, 0.6303, 0.8234], ["Mg", 0.9239, 0.1719, 0.899], ["O", 0.3049, 0.2061, 0.5709], ["O", 0.9838, 0.2756, 0.554], ["O", 0.7125, 0.7238, 0.4826], ["Mg", 0.5975, 0.1163, 0.9083], ["Mg", 0.2438, 0.8893, 0.8419], ["O", 0.5384, 0.171, 0.851], ["Mg", 0.059, 0.652, 0.529], ["O", 0.2348, 0.7343, 0.8126], ["Mg", 0.5544, 0.5011, 0.7877], ["Mg", 0.6159, 0.7285, 0.7625], ["O", 0.7117, 0.0695, 0.6522], ["O", 0.4551, 0.6642, 0.7701], ["O", 0.5469, 0.2365, 0.534], ["O", 0.0493, 0.2613, 0.9407], ["Mg", 0.5299, 0.3691, 0.6747], ["Mg", 0.3951, 0.3146, 0.5377], ["Mg", 0.448, 0.5497, 0.6211], ["O", 0.6354, 0.0985, 0.9771], ["Mg", 0.5293, 0.8777, 0.8359], ["O", 0.4856, 0.2276, 0.6426], ["O", 0.4761, 0.7237, 0.8628], ["Mg", 0.1555, 0.393, 0.9091], ["O", 0.8582, 0.8759, 0.453], ["Mg", 0.5081, 0.3443, 0.849], ["Mg", 0.1994, 0.9941, 0.5063], ["O", 0.1929, 0.9265, 0.7331], ["O", 0.9728, 0.1501, 0.6519], ["Mg", 0.886, 0.5987, 0.9063], ["O", 0.5707, 0.4555, 0.8925], ["O", 0.4548, 0.9545, 0.6958], ["O", 0.5083, 0.958, 0.4852], ["O", 0.9161, 0.9347, 0.612], ["Mg", 0.1888, 0.0698, 0.7677], ["Mg", 0.6549, 0.2644, 0.7514], ["O", 0.9976, 0.7748, 0.8698], ["O", 0.1257, 0.0362, 0.5639], ["O", 0.3438, 0.9016, 0.5605], ["O", 0.0353, 0.717, 0.7231], ["O", 0.3775, 0.4698, 0.6682], ["Mg", 0.8356, 0.1916, 0.5429], ["Mg", 0.6552, 0.8293, 0.9232], ["Mg", 0.0128, 0.5641, 0.7527], ["Mg", 0.6006, 0.0718, 0.5196], ["Mg", 0.653, 0.3677, 0.5243], ["Mg", 0.3803, 0.5883, 0.5326], ["O", 0.9331, 0.135, 0.8382], ["O", 0.0969, 0.5506, 0.8864], ["O", 0.7663, 0.5203, 0.9485], ["O", 0.6263, 0.7077, 0.698], ["Mg", 0.916, 0.4408, 0.5398], ["O", 0.2165, 0.1735, 0.4887], ["Mg", 0.3818, 0.1103, 0.8357], ["O", 0.2809, 0.2068, 0.7964], ["Mg", 0.5484, 0.0973, 0.6786], ["Mg", 0.0034, 0.2972, 0.6153], ["O", 0.547, 0.943, 0.8954]]}, "structure_after_r2scan": {"lattice_angstrom": [[11.229, 0.0, 0.0], [0.0, 11.229, 0.0], [0.0, 0.0, 31.781]], "sites_fractional": [["Ge", 0.9741, 0.9733, 0.4399], ["Ge", 0.2561, 0.2532, 0.4445], ["Ge", 0.0244, 0.5317, 0.4409], ["Ge", 0.219, 0.756, 0.434], ["Ge", 0.5262, 0.0121, 0.435], ["Ge", 0.7316, 0.2378, 0.4418], ["Ge", 0.471, 0.4646, 0.4454], ["Ge", 0.7573, 0.7636, 0.4337], ["Ge", 0.3691, 0.1202, 0.3982], ["Ge", 0.3704, 0.6235, 0.4021], ["Ge", 0.8744, 0.1274, 0.399], ["Ge", 0.8724, 0.6177, 0.3957], ["Si", 0.1295, 0.3793, 0.4004], ["Si", 0.1094, 0.8793, 0.39], ["Si", 0.6175, 0.3724, 0.3983], ["Si", 0.6285, 0.877, 0.3906], ["Si", 0.2462, 0.9992, 0.3527], ["Si", 0.2504, 0.4992, 0.3549], ["Si", 0.7536, 0.004, 0.352], ["Si", 0.7433, 0.495, 0.3541], ["Ge", 0.0031, 0.2546, 0.3554], ["Ge", 0.9929, 0.7453, 0.3504], ["Ge", 0.4969, 0.2472, 0.3535], ["Ge", 0.497, 0.7465, 0.3538], ["Ge", 0.1264, 0.1236, 0.3092], ["Ge", 0.3736, 0.3764, 0.3092], ["Ge", 0.1264, 0.6236, 0.3092], ["Ge", 0.3736, 0.8764, 0.3092], ["Ge", 0.6264, 0.1236, 0.3092], ["Ge", 0.8736, 0.3764, 0.3092], ["Ge", 0.6264, 0.6236, 0.3092], ["Ge", 0.8736, 0.8764, 0.3092], ["Ge", 0.0014, 0.9986, 0.264], ["Ge", 0.2486, 0.2514, 0.264], ["Ge", 0.0014, 0.4986, 0.264], ["Ge", 0.2486, 0.7514, 0.264], ["Ge", 0.5014, 0.9986, 0.264], ["Ge", 0.7486, 0.2514, 0.264], ["Ge", 0.5014, 0.4986, 0.264], ["Ge", 0.7486, 0.7514, 0.264], ["Ge", 0.3736, 0.1236, 0.2198], ["Ge", 0.3736, 0.6236, 0.2198], ["Ge", 0.8736, 0.1236, 0.2198], ["Ge", 0.8736, 0.6236, 0.2198], ["Si", 0.1264, 0.3764, 0.2198], ["Si", 0.1264, 0.8764, 0.2198], ["Si", 0.6264, 0.3764, 0.2198], ["Si", 0.6264, 0.8764, 0.2198], ["Si", 0.2486, 0.9986, 0.1767], ["Si", 0.2486, 0.4986, 0.1767], ["Si", 0.7486, 0.9986, 0.1767], ["Si", 0.7486, 0.4986, 0.1767], ["Ge", 0.0014, 0.2514, 0.1767], ["Ge", 0.0014, 0.7514, 0.1767], ["Ge", 0.5014, 0.2514, 0.1767], ["Ge", 0.5014, 0.7514, 0.1767], ["Ge", 0.1264, 0.1236, 0.1325], ["Ge", 0.3736, 0.3764, 0.1325], ["Ge", 0.1264, 0.6236, 0.1325], ["Ge", 0.3736, 0.8764, 0.1325], ["Ge", 0.6264, 0.1236, 0.1325], ["Ge", 0.8736, 0.3764, 0.1325], ["Ge", 0.6264, 0.6236, 0.1325], ["Ge", 0.8736, 0.8764, 0.1325], ["Ge", 0.0013, 0.998, 0.0859], ["Ge", 0.2515, 0.2511, 0.0877], ["Ge", 0.0013, 0.4969, 0.0886], ["Ge", 0.2514, 0.7501, 0.0882], ["Ge", 0.5048, 0.997, 0.0905], ["Ge", 0.7545, 0.2472, 0.0839], ["Ge", 0.5053, 0.4952, 0.0857], ["Ge", 0.7498, 0.7499, 0.0872], ["Ge", 0.3816, 0.121, 0.0472], ["Ge", 0.3755, 0.6228, 0.0438], ["Ge", 0.8804, 0.1155, 0.0363], ["Ge", 0.8738, 0.6199, 0.0441], ["Si", 0.1309, 0.3792, 0.0449], ["Si", 0.1351, 0.8798, 0.0441], ["Si", 0.6341, 0.3788, 0.0387], ["Si", 0.6288, 0.8816, 0.0456], ["Si", 0.278, 0.9881, 0.0037], ["Si", 0.231, 0.5205, 0.0028], ["Si", 0.7274, 0.0072, 0.997], ["Si", 0.7871, 0.4772, 0.9971], ["Ge", 0.0023, 0.2686, 0.9973], ["Ge", 0.0252, 0.7297, 0.0063], ["Ge", 0.525, 0.2207, 0.0013], ["Ge", 0.4826, 0.7765, 0.0044], ["O", 0.5551, 0.0161, 0.5785], ["O", 0.1455, 0.358, 0.625], ["Mg", 0.6579, 0.5334, 0.7022], ["Mg", 0.7317, 0.4444, 0.608], ["O", 0.8313, 0.6704, 0.6448], ["O", 0.8314, 0.4665, 0.865], ["Mg", 0.3617, 0.2844, 0.7488], ["O", 0.7191, 0.2681, 0.59], ["O", 0.4643, 0.2468, 0.9502], ["Mg", 0.284, 0.7966, 0.7599], ["O", 0.2146, 0.1044, 0.6503], ["O", 0.3172, 0.3432, 0.8893], ["O", 0.7366, 0.2225, 0.8993], ["O", 0.9062, 0.3739, 0.776], ["O", 0.3939, 0.4698, 0.8193], ["O", 0.3589, 0.465, 0.5715], ["O", 0.1395, 0.6256, 0.9883], ["Mg", 0.5586, 0.1882, 0.594], ["O", 0.307, 0.7302, 0.7031], ["Mg", 0.8714, 0.7699, 0.5977], ["Mg", 0.3034, 0.1969, 0.9248], ["Mg", 0.241, 0.7776, 0.5932], ["Mg", 0.7575, 0.9713, 0.7671], ["O", 0.6009, 0.5143, 0.6399], ["O", 0.5124, 0.4525, 0.7309], ["Mg", 0.628, 0.6277, 0.5247], ["Mg", 0.9052, 0.1996, 0.7814], ["O", 0.9283, 0.611, 0.8089], ["Mg", 0.478, 0.007, 0.7581], ["O", 0.7402, 0.1437, 0.7767], ["O", 0.6375, 0.3682, 0.8064], ["O", 0.7681, 0.2901, 0.4926], ["Mg", 0.9679, 0.5504, 0.6411], ["O", 0.6939, 0.7989, 0.5811], ["Mg", 0.3945, 0.8426, 0.5077], ["Mg", 0.72, 0.9805, 0.5971], ["Mg", 0.6108, 0.6276, 0.8702], ["O", 0.1298, 0.4865, 0.7947], ["O", 0.9736, 0.511, 0.4912], ["O", 0.0921, 0.3256, 0.8598], ["Mg", 0.1046, 0.2004, 0.6876], ["Mg", 0.7224, 0.3984, 0.9046], ["O", 0.9787, 0.0161, 0.9078], ["Mg", 0.7795, 0.8462, 0.5191], ["Mg", 0.4602, 0.7935, 0.6821], ["Mg", 0.128, 0.2085, 0.5462], ["O", 0.8052, 0.5658, 0.7313], ["Mg", 0.0938, 0.3558, 0.7532], ["Mg", 0.6514, 0.6924, 0.6353], ["O", 0.4788, 0.7159, 0.5336], ["O", 0.603, 0.9023, 0.7821], ["O", 0.2293, 0.3111, 0.7114], ["Mg", 0.9598, 0.9669, 0.5477], ["O", 0.8675, 0.4, 0.6433], ["Mg", 0.7723, 0.2391, 0.6511], ["O", 0.4942, 0.1746, 0.7378], ["Mg", 0.1086, 0.7247, 0.913], ["O", 0.2788, 0.4566, 0.9611], ["O", 0.6273, 0.1229, 0.4565], ["Mg", 0.1128, 0.163, 0.8451], ["O", 0.0457, 0.1782, 0.7458], ["O", 0.7633, 0.927, 0.957], ["O", 0.9366, 0.7933, 0.5411], ["Mg", 0.186, 0.4573, 0.6752], ["O", 0.3717, 0.8875, 0.9854], ["O", 0.7286, 0.5003, 0.5498], ["O", 0.1125, 0.0023, 0.818], ["O", 0.525, 0.7409, 0.9531], ["Mg", 0.1443, 0.7382, 0.6802], ["O", 0.7825, 0.0247, 0.5374], ["O", 0.8722, 0.3622, 0.9984], ["Mg", 0.8395, 0.745, 0.8314], ["O", 0.2096, 0.6552, 0.55], ["Mg", 0.2632, 0.9611, 0.6832], ["O", 0.8759, 0.8891, 0.8], ["O", 0.2588, 0.8593, 0.4729], ["O", 0.0294, 0.0037, 0.4893], ["Mg", 0.8642, 0.4069, 0.711], ["O", 0.2324, 0.8453, 0.9048], ["Mg", 0.5106, 0.8429, 0.5788], ["Mg", 0.2775, 0.0461, 0.5923], ["O", 0.9928, 0.541, 0.5768], ["Mg", 0.405, 0.8299, 0.9151], ["Mg", 0.0002, 0.8799, 0.7518], ["O", 0.6991, 0.3324, 0.6981], ["O", 0.66, 0.6282, 0.8088], ["O", 0.3574, 0.3638, 0.4682], ["O", 0.2476, 0.0929, 0.8807], ["Mg", 0.8488, 0.0131, 0.6694], ["Mg", 0.2419, 0.384, 0.8304], ["Mg", 0.3884, 0.5783, 0.7187], ["Mg", 0.8951, 0.8652, 0.9188], ["O", 0.7535, 0.7366, 0.8897], ["O", 0.1719, 0.8725, 0.6386], ["O", 0.1175, 0.6549, 0.4591], ["Mg", 0.0835, 0.6506, 0.8319], ["O", 0.3756, 0.9658, 0.8081], ["Mg", 0.7031, 0.2127, 0.8348], ["O", 0.9795, 0.7574, 0.9548], ["Mg", 0.8419, 0.7295, 0.7039], ["Mg", 0.9831, 0.4345, 0.8329], ["O", 0.5278, 0.4973, 0.4959], ["O", 0.2287, 0.0726, 0.9667], ["Mg", 0.1485, 0.9964, 0.9185], ["Mg", 0.2952, 0.2668, 0.632], ["O", 0.0316, 0.46, 0.7058], ["Mg", 0.7823, 0.4974, 0.8012], ["Mg", 0.0617, 0.0124, 0.6262], ["Mg", 0.9624, 0.9709, 0.844], ["O", 0.847, 0.9096, 0.7163], ["Mg", 0.424, 0.4199, 0.929], ["O", 0.1406, 0.6073, 0.6415], ["O", 0.4646, 0.7338, 0.6239], ["Mg", 0.1689, 0.5131, 0.59], ["Mg", 0.3647, 0.6456, 0.825], ["Mg", 0.912, 0.1823, 0.9003], ["O", 0.2892, 0.2089, 0.5723], ["O", 0.969, 0.2772, 0.5545], ["O", 0.7012, 0.7266, 0.4831], ["Mg", 0.5863, 0.1262, 0.9097], ["Mg", 0.2327, 0.8992, 0.8423], ["O", 0.5249, 0.1843, 0.8541], ["Mg", 0.0407, 0.6533, 0.5292], ["O", 0.2221, 0.7424, 0.8148], ["Mg", 0.536, 0.5091, 0.7875], ["Mg", 0.5987, 0.7373, 0.7636], ["O", 0.6934, 0.0779, 0.6527], ["O", 0.4364, 0.6745, 0.7695], ["O", 0.5312, 0.2392, 0.5345], ["O", 0.0392, 0.272, 0.9436], ["Mg", 0.5119, 0.3766, 0.6742], ["Mg", 0.3781, 0.3147, 0.5373], ["Mg", 0.4336, 0.556, 0.62], ["O", 0.6293, 0.1074, 0.9806], ["Mg", 0.518, 0.8917, 0.8377], ["O", 0.4686, 0.2327, 0.6436], ["O", 0.4681, 0.7365, 0.8645], ["Mg", 0.142, 0.407, 0.9109], ["O", 0.8527, 0.8777, 0.4555], ["Mg", 0.4953, 0.3579, 0.851], ["Mg", 0.1938, 0.9901, 0.5101], ["O", 0.1767, 0.9325, 0.7353], ["O", 0.9556, 0.1566, 0.6534], ["Mg", 0.8875, 0.5977, 0.902], ["O", 0.5619, 0.4662, 0.8956], ["O", 0.4375, 0.9602, 0.6974], ["O", 0.5026, 0.9572, 0.4858], ["O", 0.8981, 0.9415, 0.6136], ["Mg", 0.1744, 0.0788, 0.7688], ["Mg", 0.6378, 0.271, 0.7524], ["O", 0.9868, 0.7869, 0.8703], ["O", 0.1097, 0.0405, 0.5659], ["O", 0.3212, 0.9077, 0.5583], ["O", 0.0158, 0.7261, 0.7224], ["O", 0.3609, 0.4783, 0.6671], ["Mg", 0.8198, 0.1961, 0.5439], ["Mg", 0.6464, 0.8353, 0.9234], ["Mg", 0.9895, 0.5747, 0.7524], ["Mg", 0.588, 0.0761, 0.5202], ["Mg", 0.6373, 0.3703, 0.5247], ["Mg", 0.3623, 0.5908, 0.5315], ["O", 0.9231, 0.1504, 0.8396], ["O", 0.0746, 0.5645, 0.8914], ["O", 0.7762, 0.5206, 0.9494], ["O", 0.613, 0.7127, 0.6997], ["Mg", 0.9002, 0.4416, 0.5389], ["O", 0.2111, 0.1788, 0.4901], ["Mg", 0.3688, 0.124, 0.8373], ["O", 0.2676, 0.2203, 0.7979], ["Mg", 0.5308, 0.1035, 0.6798], ["Mg", 0.9869, 0.3025, 0.6156], ["O", 0.5394, 0.9536, 0.8978]]}, "definitions": "The barrier for holes is the channel's valence edge less the insulator's, and that for electrons is the insulator's conduction edge less the channel's. By our own rule, the glass's valence edge passes over one filled level for every 20 anions, which in oxides usually puts it 0.2 to 0.7 eV under the highest, and with nitrogen can put it further. Its conduction edge passes over up to as many empty levels that are spread over fewer than ten atoms.", "run_times": ["r²SCAN and HSE06 on the channel's crystal in our DFT code (8 atoms): 227 s on 16 vCPUs (AMD EPYC).", "melt, quench and vibrations of the glass with PET-MAD, 6 runs (132 atoms): 2,167 to 2,276 s each on 4 vCPUs (AMD EPYC).", "r²SCAN relaxation of the glass in our DFT code, 6 runs (132 atoms): 111 to 925 s each on 16 vCPUs (AMD EPYC, Intel Xeon).", "levels of the glass in our DFT code, once with HSE06 and twice with dielectric-dependent PBE0, 6 runs (132 atoms): 323 to 548 s each on 16 vCPUs (AMD EPYC).", "melt and quench of the insulator on the channel with PET-MAD, 10 runs (260 atoms): 792 to 1,871 s each on 16 vCPUs (AMD EPYC, Intel Xeon).", "r²SCAN relaxation of the stack in our DFT code, 10 runs (260 atoms): 180 to 629 s each on 16 vCPUs (AMD EPYC, Intel Xeon)."]}